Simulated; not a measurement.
{"film": "amorphous In–Ga oxide (In:Ga = 2:1)", "defect": "one added H", "series": "Added H atoms in amorphous In–Ga oxide (In:Ga = 2:1), from site to site", "method": "Plane-wave PAW DFT in our DFT code, at the one k-point (¼, ¼, ¼) and at the film's own fixed lattice. r²SCAN found the structures, with the middle of a smooth cutoff at 330 eV in the searches and then at 540 eV. HSE06, DD-PBE0 and HISS are single points at those structures, at 510 eV. DD-PBE0 has 1/ε∞ = 0.259 of exact exchange, by the film's calculated ε∞, and HISS is a double range-separated hybrid. An even number of electrons was relaxed without spin, and then tested for a lower magnetic state in r²SCAN, but in the hybrids only at saddles with a narrow gap. \"HSE06, relaxed\" is no single point, but has each structure converged again in HSE06. At each charge DFT relaxed starting structures about the site, and for a full shell that stayed there a learned potential proposed more. The lowest form at the site was taken, which needn't be the lowest in the cell. Where hops were searched, it then settled, step by step, into any lower minimum that it reaches with its electrons kept, either over less than 0.2 eV or, if that minimum is no hop away, by a way no higher than its lowest hop. Values are for the settled form unless they say otherwise. H was searched throughout one sphere, of radius 3.5 Å about an O, so its forms lie at different places. At +1 it's a hydroxyl. At −1 it was searched as H⁻ on metal, and separately as a hydroxyl beside two electrons that metals trap within 4.2 Å of the H, and a level takes the lower of those in each method unless it says otherwise. That second search mostly began by drawing two metals together as the O between them made way. It had no learned potential, hops or settling, so how fast its form arises is unknown, and charge 0 wasn't started from it. A formation energy has the Fermi level at the conduction edge, counts O from ½O₂ and H from ½H₂ at rest, and has Kumagai and Oba's correction for a charge's images. A level (q/q′) is the Fermi level at which those charges tie. Levels are counted from the same method's conduction edge in the perfect cell, with its atoms at rest, so a negative one is in the gap and a positive one in the band. That edge is at Γ, from a 2×2×2 mesh. Electrons that spread over more than a quarter of the atoms are the band's, and give no value. Atoms' shares and charges, lengths and harmonic wavenumbers are r²SCAN's. A free energy adds the ideal gas and three modes for each atom that comes or goes, and no other change in the film's vibrations or edges. To see whether the glass itself had relaxed, each full shell's form was undone, with any missing O put back in the best of up to 25 holes. A form one hop away wasn't, and may include such a gain. It's the end of one of the lowest few hops, and others may end lower. In, Ga and Zn count as bonded to O within 2.65, 2.35 and 2.5 Å, and to H within 2.45, 2.2 and 2.25. A bond to O is broken or made if it passes that by 0.15 Å on both sides. Coordinates are in Å from the O, the vacant site, the H or the middle of two H.", "film's_making": "The film is modelled by 8 cubic, periodic and stoichiometric cells of 180 atoms, with no surface and no hydrogen of their own. A learned potential cooled each from a melt, at 10 K/ps from 1,900 to 700 K, at no pressure. r²SCAN relaxed the cells to zero pressure, though a cube keeps a shear stress of about 1 GPa, and aged them: it put a vacancy (neutral, and +2) or a proton at each O, or a hydride beside each metal atom, relaxed, undid that and relaxed again, and kept any form that was over 0.04 eV lower with no O–O or metal–metal bond. A wider search can still find lower ones. A sputtered or ALD film isn't made so, and its structure may differ.", "known_errors": "At 34 sites r²SCAN's search was repeated with twice the effort and another seed. Of their 60 forms, 49 kept their energy within 0.05 eV. Seven came out lower, by up to 0.4 eV (about 30% of r²SCAN's gap), and four higher, by up to 0.75. Forms in five compositions were relaxed again in cells eight times as large, in r²SCAN at the lower cutoff and with no new search. Some bare vacancies then gave their electrons to the band, and fell by 0.4 to 1.5 eV (30% of r²SCAN's gap or more), so the small cell can hold forms that a film wouldn't. They were all three neutral ones whose filled level lay within 0.3 eV of the conduction edge, three of 13 from there to 0.7, and seven of nine at +1 within 0.6, but none of 13 deeper forms. With electrons kept at the defect, 39 levels moved by 0.05 eV (root mean square; 4% of that gap), and 81 formation energies by 0.06, but 20 others, in which more than five atoms move over 0.5 Å, by 0.18 (15%). At the same structures, 16 r²SCAN levels differed in VASP by 0.04 eV, and 40 formation energies by 0.07 (root mean squares; 3 and 5% of the gap). From each method's conduction edge, 29 levels lay on average 0.57 eV higher in r²SCAN than in the RPA with G₀W₀'s edge, and 0.40 higher in HSE06 (19 and 14% of G₀W₀'s gap). DD-PBE0's and HISS's differed from the RPA's by 2 and 5% of it (root mean squares), though their gaps are 17% wider. Those tests were made before the hydroxyl was searched at −1. With about twice the starts its energy stayed within 0.05 eV at 17 of 24 sites, fell at six, by up to 0.3 eV (about 25% of r²SCAN's gap), and rose at one, by 0.4. A site then also starts from the whole cell's other minima, which lowered about one in eight, by a median of 0.3 eV and up to 1.2. Others may be missed by as much. In cells eight times as large, 20 forms with two electrons trapped beside one H were relaxed again too. Five of the nine whose filled level lay over r²SCAN's conduction edge or within 0.3 eV of it gave them to the band, but none of 11 deeper ones. With their electrons kept, their levels moved by 0.05 eV (root mean square; 3% of r²SCAN's gap). With the hydroxyl, 13 r²SCAN levels differed in VASP by 0.02 eV (2% of the gap), and 11 lay on average 0.57 eV over the RPA's, HSE06's 0.36 over, DD-PBE0's 0.04 under and HISS's 0.06 over (19, 12, 1 and 2% of G₀W₀'s gap). The correction for images puts its whole charge at the H, which by a model of two point charges lowers its level by about 0.02 eV.", "lab_check": "We found no measured thermodynamic level or formation energy of this defect in an amorphous film, so those and their trends with composition are unchecked. r²SCAN and HSE06 make H a shallow donor in crystalline ZnO, In₂O₃ and β-Ga₂O₃, as H or muonium is observed to be, while DD-PBE0 and HISS put its (+1/−1) level 0.3 eV under β-Ga₂O₃'s conduction edge. In dense amorphous InGaZnO₄ each method makes the lowest H⁺ stabler than the lowest H⁻ up to the conduction edge, in all eight cells, and in HSE06 no neutral atom was stable at any of 58 sites, as measured carriers and muons imply. A hydroxyl beside two trapped electrons, which was searched after that check, is stabler than the cell's lowest H⁺ at the edge in one of them in DD-PBE0 and HISS, and in none in r²SCAN or HSE06. With no bar set, H⁻'s filled level there (at the 50 or so sites where it stood out from the valence band) was on average 27% shallower in HSE06 than a measured state that grows with H but may be OH's, and 3 to 6% deeper in HISS and DD-PBE0. Five of hydrogen's harmonic wavenumbers in crystalline ZnO and In₂O₃ were 5.3% from measured ones in r²SCAN (root mean square, with the stretches' anharmonicity taken out), which just misses our bar of 5%. HSE06's gap of amorphous InGaZnO₄ is 21% under measured ones, and DD-PBE0's and HISS's are 8 to 9% over.", "cell": {"atoms": "In48 Ga24 O108", "side_Å": 13.2, "film's_density_g/cm³": 6.44}, "site": "cell 5, site 123, an O that was chosen at random, apart from its cell's others", "cell's_gap_eV": {"r²SCAN": 1.41}, "calculated_static_permittivity_in_the_correction": 14.8, "charges": [{"charge": "+1", "starting_structures": "59, of which 15 went to another place or bonding", "hydrogen_is": "a hydroxyl", "hydrogen": [{"nearest_O_Å": 1.003, "next_O_Å": 1.64, "between_those_O_Å": 2.57, "nearest_O's_metals": "Ga at 1.89 Å (4 O), In at 2.33 Å (6 O), In at 2.35 Å (6 O)", "Bader_charge_e": 0.62}], "from_the_chosen_site_Å": 2.9, "film's_change": {"furthest_move": "O by 0.65 Å", "move_over_0.5_Å": "2 O", "bonds_broken": "1 In–O", "bonds_made": "1 In–O"}, "H's_wavenumbers_cm⁻¹": [2993, 1267, 787], "formation_energy_eV": {"r²SCAN": -1.1}, "of_which_the_images'_correction_in_r²SCAN_eV": 0.08, "to_add_for_a_free_energy_eV": {"for its H, against 0.05 bar of H₂": {"100 °C": 0.43}}}, {"charge": "0", "searched_without": "any start from the hydroxyl beside trapped electrons, which with one electron may be a form too, and the lowest", "starting_structures": "2, of which 1 gave electrons to the conduction band", "hydrogen_is": "H on metal", "hydrogen": [{"nearest_O_Å": 1.871, "its_metals": "In at 2.12 Å (6 O)", "Bader_charge_e": -0.11}], "from_the_chosen_site_Å": 3.37, "film's_change": {"furthest_move": "O by 1.82 Å", "move_over_0.5_Å": "3 O", "bonds_broken": "2 In–O", "bonds_made": "2 In–O and 1 Ga–O"}, "formation_energy_eV": {"r²SCAN": 2.93}}, {"charge": "−1", "searched_as": "H⁻ on metal", "starting_structures": "45, of which 4 went to another place or bonding and 16 gave electrons to the conduction band", "hydrogen_is": "H on metal", "hydrogen": [{"nearest_O_Å": 2.651, "its_metals": "In at 1.96 Å (6 O), In at 2.00 Å (5 O)", "Bader_charge_e": -0.49}], "from_the_chosen_site_Å": 3.08, "film's_change": {"furthest_move": "O by 1.90 Å", "move_over_0.5_Å": "3 O", "bonds_broken": "2 In–O", "bonds_made": "2 In–O and 1 Ga–O"}, "atoms_within_3.5_Å_xyz": "H 0.00 0.00 0.00; In 1.28 -0.83 -1.23; In -0.57 -1.12 1.56; O 2.53 -0.66 0.45; O 0.39 -2.62 0.36; O 0.01 0.67 -2.67; O -2.25 0.41 1.57; O 0.83 -0.05 2.74; Ga 2.38 0.84 1.53; O -0.09 -2.00 -2.33; O -2.54 0.72 -1.64; O -2.19 -2.17 0.68; Ga -1.09 2.09 -2.11; O -1.07 2.98 -0.47; O 1.57 2.46 1.82", "H's_wavenumbers_cm⁻¹": [1202, 1028, 654], "highest_filled_Kohn–Sham_level_with_over_8%_on_H,_where_near_or_over_the_valence_edge_eV": {"r²SCAN": -1.22}, "formation_energy_eV": {"r²SCAN": 1.93}, "of_which_the_images'_correction_in_r²SCAN_eV": 0.07, "to_add_for_a_free_energy_eV": {"for its H, against 0.05 bar of H₂": {"100 °C": 0.29}}}, {"charge": "−1", "searched_as": "a hydroxyl beside two trapped electrons", "starting_structures": "96, of which 82 gave electrons to the conduction band, 3 trapped their charge elsewhere in the film and 5 went to another place or bonding", "hydrogen_is": "a hydroxyl", "hydrogen": [{"nearest_O_Å": 0.967, "next_O_Å": 2.19, "between_those_O_Å": 2.71, "nearest_O's_metals": "In at 2.15 Å (5 O), In at 2.30 Å (7 O), In at 2.56 Å (7 O)", "Bader_charge_e": 0.57}], "trapped_electrons": {"of_the_highest_filled_level": "In with 4 O has 24% (and gains 0.73 e), In with 5 O has 12% (and gains 0.34 e)", "closest_of_those_metals": "In–In at 3.07 Å, against 4.10 in the perfect film"}, "from_the_chosen_site_Å": 2.59, "film's_change": {"furthest_move": "O by 2.60 Å", "move_over_0.5_Å": "7 O, 2 Ga and 1 In", "bonds_broken": "5 In–O and 4 Ga–O", "bonds_made": "3 In–O and 4 Ga–O"}, "H's_wavenumbers_cm⁻¹": [3706, 879, 604], "trapped_electrons'_Kohn–Sham_level_eV": {"r²SCAN": -0.09}, "formation_energy_eV": {"r²SCAN": 2.61}, "of_which_the_images'_correction_in_r²SCAN_eV": 0.07, "relaxed_at_+1,_in_r²SCAN_at_the_lower_cutoff": {"over_the_form_given_at_+1_eV": 1.58, "film's_furthest_atom_from_its_first_place_Å": 2.55}}], "level_(+1/−1)_from_the_conduction_edge_eV": {"r²SCAN": 1.51}, "that_level_with_each_form_at_−1_eV": {"searched as H⁻ on metal": {"r²SCAN": 1.51}, "searched as a hydroxyl beside two trapped electrons": {"r²SCAN": 1.85}}, "stable_charge_at_the_conduction_edge,_before_any_hop": {"r²SCAN": "+1"}, "those_methods_agree_on_it": true, "notes": ["At charge 0, in relaxed HSE06, the electrons lie in the conduction band, so there is no value.", "At charge 0, the program warns of gap_may_close in relaxed HSE06.", "At charge 0, relaxing in HSE06 led to another structure, with a move of 1.4 Å, so that has no value.", "In the first form at −1, the film doesn't go back once the defect is undone, but in r²SCAN stays 0.87 eV over where it began.", "HSE06's relaxation of the perfect film moved an atom by 0.6 Å, so its formation energies may include a change of the film's own.", "In the second form at −1, in r²SCAN, the highest filled level lies over the conduction edge or within 0.3 eV of it, so in a larger cell the band may take its electrons.", "In the second form at −1, the film doesn't go back once the defect is undone, but in r²SCAN stays 2.17 eV over where it began."], "note_on_the_runs": "A run of rough relaxations has up to four, with the time of all and the steps of the longest.", "run_times": ["rough r²SCAN relaxations of a search, in our DFT code, 30 runs (180 to 181 atoms): 73 to 656 s each on 8 vCPUs (AMD EPYC).", "relaxations with a learned potential, and not DFT, 2 runs (181 atoms): 8 to 10 s each on one shared H100.", "r²SCAN relaxation and single point, in our DFT code, 8 runs (180 to 181 atoms): 184 to 445 s each on 8 vCPUs (AMD EPYC, Intel Xeon).", "single points in HSE06, DD-PBE0, HISS, with the search for lower states, in our DFT code, 2 runs (181 atoms): 763 to 922 s each on 16 vCPUs (AMD EPYC).", "HSE06 relaxation and single point, in our DFT code, 2 runs (181 atoms): 709 to 783 s each on 16 vCPUs (AMD EPYC).", "r²SCAN force constants by finite differences, in our DFT code, 3 runs (181 atoms): 204 to 1,143 s each on 8 vCPUs (AMD EPYC, Intel Xeon).", "rough r²SCAN relaxations of a search, in our DFT code, 28 runs (180 to 181 atoms): 190 to 3,570 s each on 4 vCPUs (AMD EPYC, Intel Xeon).", "single points in HSE06, DD-PBE0, HISS, with the search for lower states, in our DFT code, 2 runs (181 atoms): 60 to 139 s each on one H100.", "HSE06 relaxation and single point, in our DFT code, 2 runs (181 atoms): 31 to 68 s each on one H100.", "the molecule H₂ in each method, in our DFT code (2 atoms): 61 s on one H200.", "single points in HSE06, DD-PBE0, HISS, with the search for lower states, in our DFT code (180 atoms): 40 s on one H200.", "HSE06 relaxation and single point, in our DFT code (180 atoms): 22 s on one H200.", "single points in r²SCAN, HSE06, DD-PBE0, HISS, with the search for lower states, in our DFT code (180 atoms): 133 s on one H200.", "single points in HSE06, with the search for lower states, in our DFT code (180 atoms): 39 s on one H200."]}